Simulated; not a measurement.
{"formula": "Ag6Al5", "space_group": "P1", "property": "Bader charges", "method": {"name": "r²SCAN, with Bader's analysis of the density", "program": "our DFT code", "known_error": "In our tests on over 100 crystals, our DFT code's and VASP's mean charges of an element differed by 0.01 e in the median, and by about 0.3 e at most, in perchlorates, where our DFT code's match a calculation with all the electrons."}, "notes": ["Sites are numbered by element in the order of the structure's list, and are given only where an element's atoms differ by 0.05 e or more.", "A Bader charge is not an oxidation state: in a salt it's usually smaller, and in an alloy it also counts how the atoms share the space.", "Our own script averages the atoms' charges, and gives any maximum of the density on a bond between two like atoms of a non-metal or metalloid to those atoms.", "Electrons between the atoms, as in an electride, count as an atom's unless the density has a maximum there."], "caution": "The crystal's structure or ground state is in some doubt; see the notes after the results.", "values": {"mean_charges_e": {"Ag": -0.64, "Al": 0.77}, "charges_of_unlike_sites_e": {"Ag1": -0.61, "Ag2": -0.58, "Ag3": -0.72, "Ag4": -0.69, "Ag5": -0.48, "Ag6": -0.75, "Al1": 0.79, "Al2": 0.85, "Al3": 0.65, "Al4": 0.72, "Al5": 0.82}, "mean_basin_volumes_Å3": {"Ag": 19.5, "Al": 12.8}}, "structure": {"cell": {"a": 4.871, "b": 4.967, "c": 7.646, "alpha": 97.71, "beta": 91.34, "gamma": 99.5}, "sites": [["Ag", "1a", 0, 0, 0], ["Ag", "1a", 0.0629, 0.537, 0.1852], ["Ag", "1a", 0.2421, 0.6181, 0.5509], ["Ag", "1a", 0.3652, 0.1704, 0.7238], ["Ag", "1a", 0.4556, 0.7115, 0.9165], ["Ag", "1a", 0.6178, 0.8297, 0.2917], ["Al", "1a", 0.1619, 0.0859, 0.3644], ["Al", "1a", 0.529, 0.2655, 0.0958], ["Al", "1a", 0.7067, 0.3667, 0.4598], ["Al", "1a", 0.8098, 0.9063, 0.6451], ["Al", "1a", 0.9044, 0.4514, 0.8246]], "relaxed_in": "r²SCAN", "starting_structure": "a calculated one from the Alexandria database"}, "ground_state": {"method": "r²SCAN", "program": "our DFT code", "energy_above_hull_meV_per_atom": 44, "magnetic_order": "none"}, "notes_on_the_results": {"notes": ["The remaining notes are on the crystal's structure and ground state.", "Another structure of this formula, one from Alexandria in space group Cm, lies 8 meV per atom below the crystal."]}, "run_times": {"this_property": ["Our DFT code, r²SCAN single point with Bader charges (11 atoms, 540 k-points): 40 s on 16 vCPUs (Intel Xeon)."]}}